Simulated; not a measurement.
{"formula": "BiCuTe2", "space_group": "Pnma", "property": "relaxed structure and formation energy", "method": {"name": "r²SCAN+rVV10", "program": "dft"}, "notes": ["A learned potential took the relaxation's first steps, and DFT finished it. No distortion of lower symmetry was looked for, except any that an order of spins or orbitals brings, so the crystal may be unstable against one.", "The values with spin–orbit coupling rest on a further run, with no atom moved. All the others leave it out. In our tests on four compounds of Pb, formation energies lay 0.12 eV per atom below measured enthalpies on average without the coupling, and 0.03 below with it.", "The hull is built from a list of measured and predicted phases of these elements, in the same method. Most of those were relaxed by a learned potential and then loosely by DFT, which in a few left the potential's cell as it was.", "In our tests the cohesive energies of 22 transition metals missed by 0.4 eV per atom on average, and a compound carries its elements' errors in proportion.", "Without spin–orbit coupling, which lowers free atoms of Tl, Pb, Bi and Po, the cohesive energy is too high.", "A label such as Te1 counts that element's sites, in the structure's order.", "The formation energy is relative to rhombohedral Bi, fcc Cu and trigonal Te.", "Its band edges weren't searched for again with spin–orbit coupling, so its gap with that may be too wide. Its two gaps alone don't show whether spin–orbit coupling has inverted the bands.", "r²SCAN+rVV10 puts Cu's and Ag's filled d levels too high, so such a compound's gap is typically 0.6 to 1.1 eV too narrow, and can close.", "With spin–orbit coupling a gap in r²SCAN+rVV10 is usually too narrow, unless the bands are inverted, so it needn't be nearer the real one than the gap without."], "caution": "Some of these results are doubtful; see the notes after them.", "structure": {"cell": {"a": 6.949, "b": 4.354, "c": 15.689}, "sites": [["Bi", "4c", 0.224, 0.25, 0.0514], ["Cu", "4c", 0.2605, 0.25, 0.827], ["Te", "4c", 0.127, 0.25, 0.3981], ["Te", "4c", 0.3939, 0.25, 0.6741]], "relaxed_in": "r²SCAN+rVV10", "before_relaxation": {"source": "a calculated one, made by putting other elements into a structure from the Materials Project or the Crystallography Open Database and relaxing it with the learned potential PET-OMat", "space_group": "Pnma", "cell": {"a": 7.038, "b": 4.425, "c": 15.971}, "sites": [["Bi", "4c", 0.2346, 0.25, 0.0564], ["Cu", "4c", 0.2455, 0.25, 0.8292], ["Te", "4c", 0.143, 0.25, 0.4011], ["Te", "4c", 0.3794, 0.25, 0.677]]}}, "values": {"formation_energy_eV_per_atom": -0.142, "energy_above_hull_meV_per_atom": 50, "cohesive_energy_eV_per_atom": 3.06, "band_gap_eV": 0.36, "gap_is_direct": false, "least_direct_gap_eV": 0.71, "density_g_per_cm3": 7.38, "volume_Å3_per_atom": 29.67, "magnetic_order": "none", "formation_energy_with_spin_orbit_eV_per_atom": -0.107, "band_gap_with_spin_orbit_eV": 0.15, "least_direct_gap_with_spin_orbit_eV": 0.33, "dimensions_of_bonding": 3, "is_polar": false, "nearest_neighbours_Å": {"Cu–Te": 2.55, "Bi–Te": 2.91}, "neighbours": {"Bi": "5 Te (1 at 2.91, 2 at 3.02 and 2 at 3.40 Å) and 1 Cu at 3.53 Å", "Cu": "4 Te (1 at 2.55 and 3 at 2.57 Å) and 1 Bi at 3.53 Å [CuTe₄ tetrahedron, angles 107 to 116°]", "Te1": "2 Cu at 2.57 Å (116° apart) and 3 Bi (1 at 2.91 and 2 at 3.40 Å)", "Te2": "2 Cu at 2.55 and 2.57 Å (112° apart) and 2 Bi at 3.02 Å"}, "lowest_mixture_of_other_formulas": [{"formula": "Bi2Te3", "space_group": "R-3m", "share_of_atoms": 0.625, "formation_energy_eV_per_atom": -0.268, "structure_is_from": "the Materials Project"}, {"formula": "Cu7Te4", "space_group": "P-3m1", "share_of_atoms": 0.344, "formation_energy_eV_per_atom": -0.071, "structure_is_from": "OQMD"}, {"formula": "Cu", "share_of_atoms": 0.031}], "energy_above_that_mixture_meV_per_atom": 50}, "measured": ["Measured on CuBiTe2 (phase not stated): formation enthalpy -61.3 kJ/mol (298 K, EMF).", "Measured on CuBiTe2 (phase not stated): formation enthalpy -61.3 kJ/mol, or -0.159 eV/atom (298 K, EMF)."], "notes_on_the_results": {"notes": ["With a gap as narrow as this crystal's, r²SCAN+rVV10 can put the wrong valley lowest, as it does in Ge.", "Through its 5 Te, Bi shares edges with 4 Bi and 1 Cu, and corners with 8 Cu. Through its 4 Te, Cu shares an edge with 1 Bi, and corners with 8 Bi and 4 Cu (Cu–Te–Cu 112 to 116°).", "The strongest bonds, judged by their lengths, form a three-dimensional network, which would be layers without the Bi–Te bonds of 3.40 Å or more.", "Learned potentials relaxed some other structures of this formula and put them higher, and DFT didn't calculate them, so one may still be lower.", "No moments survive from a start with parallel spins.", "The band gap is indirect, from a point near k = (0, 0, 0.39) to a point near k = (0.5, 0.42, 0.5). The least direct gap lies at a point near k = (0.25, 0, 0). Here k is in the reciprocal axes of the conventional cell."], "on_the_method": {"known_error": "On compounds with a large volume per atom in our tests, it missed measured formation enthalpies by 0.06 eV per atom and volumes by 1.7% on average. Its competing phases and elements may have used any of our builds. Put on one zero, their energies agreed within 0.13 meV per atom in nine of ten, but about one magnetic run in fifty ended in another state."}}, "run_times": {"relaxation_and_ground_state": ["The learned potential PET-MAD, first guess at the structure, which DFT may not use (16 atoms): 13 s on 4 vCPUs (AMD EPYC).", "r²SCAN+rVV10 single point, 3 runs (16 atoms): from 11 s (24 k-points) to 38 s (96 k-points) on 4 vCPUs, summing to 74 s.", "r²SCAN+rVV10 relaxation (16 atoms, 40 k-points, 11 steps): 6 s on one H100 GPU.", "r²SCAN+rVV10 relaxation (16 atoms, 84 k-points, 2 steps): 52 s on 4 vCPUs (Intel Xeon Platinum 8488C).", "r²SCAN+rVV10 single point with band energies (16 atoms, 48 k-points, bands at 87 k-points): 34 s on 16 vCPUs (Intel Xeon).", "r²SCAN+rVV10 single point with band energies, 2 runs (16 atoms, 48 k-points): 21 s (bands at 8 k-points) and 38 s (bands at 26 k-points) on 4 vCPUs (AMD EPYC).", "r²SCAN+rVV10+SOC single point with band energies (16 atoms, 24 k-points, bands at 16 k-points): 4 s on one H100 GPU.", "Together these used 22 vCPU-minutes and 9 s of an H100."]}}